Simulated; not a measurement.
{"formula": "Rb3Cr(OH)6", "space_group": "R-3c", "property": "refractive index and optical absorption", "method": {"name": "r²SCAN+U by independent particles, moved to HSE06's gap, without excitons, local fields, phonons or spin–orbit coupling", "program": "dft", "known_error": "We have no test on magnets, and in our tests on 54 other crystals with direct gaps over 1.2 eV, it missed the refractive index measured below the gap by 3% on average."}, "notes": ["In a magnet one shift for all transitions is crude, and those within an ion's own shell, which colour many such crystals, are missing.", "The onsets share the error of HSE06's gap. In our tests on 44 magnetic insulators of 3d metals, HSE06 missed the measured gap, mostly an edge of absorption, by 0.7 eV on average, and was usually too wide.", "The remaining notes are on the crystal's structure and ground state.", "In our tests on oxides, the gap in r²SCAN with a U missed measured ones by 0.5 eV on average, and was about as often too wide as too narrow.", "r²SCAN+U can choose the wrong magnetic order, or give one to a crystal that really has none."], "caution": "The crystal's structure or ground state is in some doubt; see the notes after the results.", "values": {"refractive_index_at_long_wavelengths": 1.6, "electronic_permittivity": 2.57, "refractive_index_at_589_nm": 1.62, "refractive_index_at_589_nm_by_polarisation": {"across c": 1.61, "along c": 1.65}, "birefringence_at_long_wavelengths": 0.042, "birefringence_at_589_nm": 0.045, "abbe_number": 47, "onset_of_direct_absorption_at_1_per_μm_eV": 5.36, "onset_above_band_gap_eV": 0.95, "onset_of_direct_absorption_at_10_per_μm_eV": 6.04, "direct_absorption_at_589_nm_per_μm": 0, "efficiency_of_an_ideal_solar_cell_0.5_μm_thick_by_direct_absorption_percent": 0.0}, "structure": {"cell": {"a": 11.123, "c": 11.375}, "sites": [["Rb", "18e", 0.3731, 0, 0.25], ["Cr", "6b", 0, 0, 0], ["O", "36f", 0.0087, 0.1506, 0.3948], ["H", "36f", 0.0552, 0.1447, 0.3255]], "relaxed_in": "r²SCAN+U (U = 1 eV on Cr)", "starting_structure": "a calculated one from the Materials Project"}, "ground_state": {"method": "r²SCAN+U", "program": "dft", "energy_above_hull_meV_per_atom": 0, "magnetic_order": "antiferromagnetic"}, "notes_on_the_results": {"notes": ["Every transition is moved up by 1.28 eV, which makes the least direct gap 4.47 eV, as in HSE06. The band gap in HSE06 is 4.42 eV, and without phonons nothing is absorbed between the two.", "The transition across r²SCAN+U's least direct gap, at Γ, is forbidden or nearly so: its Kane energy 2|p|²/m is under 0.01 eV. The first transition at that point whose mean Kane energy is 1 eV or more lies 1.22 eV higher.", "Direct absorption that is under 1 per μm, but can still matter in a thick piece, begins at the least direct gap of 4.47 eV.", "The polarisations' onsets lie close together: their spread, from where one reaches 1 per μm to where all do, is 0.06 eV.", "Up to 11 eV, the mean ε₂, smoothed, has peaks of 2.6 at 6.8 eV and 3.2 at 8.1 eV.", "The remaining notes are on the crystal's structure and ground state.", "Learned potentials relaxed some other structures of this formula and put them higher, and DFT didn't calculate them, so one may still be lower."]}, "run_times": {"this_property": ["HSE06 single point with band energies (32 atoms, 3×3×3 k-mesh, bands at 3 k-points, spin-polarised): 60 s on 16 vCPUs (AMD EPYC).", "r²SCAN+U single point with independent-particle optics, 2 runs (32 atoms, 5×5×5 k-mesh, spin-polarised): 41 s (1 k-point for the optics, 59 empty bands) and 10 min (100 empty bands) on 16 vCPUs (AMD EPYC).", "Together these used 3.1 vCPU-hours."]}}